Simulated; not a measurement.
{"formula": "Hf2ZrFeCu2Al3", "space_group": "Amm2", "property": "magnetic ground state among collinear orders", "method": {"name": "r²SCAN", "program": "dft", "known_error": "On metals of V to Ni other than oxides and halides in our tests, it told rightly whether a magnet has a net moment or is an antiferromagnet in 82 of 96, made strong magnets' net moments 14% too large on average, and gave moments to 13 of 22 that have no magnetic order. Its competing phases and elements may have used any of our builds. Put on one zero, their energies agreed within 0.13 meV per atom in nine of ten, but about one magnetic run in fifty ended in another state."}, "notes": ["The moments are spins alone, and a site's is that within a sphere whose radius is about 0.4 of its atom's shortest bond.", "The values with spin–orbit coupling rest on a further run, with no atom moved and the spins started along c. All the others leave it out.", "r²SCAN puts the magnetic metals Cr, Fe and Co too low in energy beside many of their compounds, so one that has been made can seem unstable, most of all where that element is among its competing phases.", "Plain r²SCAN's moments in the antiferromagnetic metals that we tested were about right where the measured ones are large, but 1 to 2 μB too high where those are about 2 μB or less. Plain r²SCAN also gives moments, small or large, to many metals that have no magnetic order."], "caution": "Some of these results are doubtful; see the notes after them.", "structure": {"cell": {"a": 4.071, "b": 11.175, "c": 6.39}, "sites": [["Hf", "4d", 0, 0.206, 0], ["Zr", "2a", 0, 0, 0.3818], ["Fe", "2a", 0, 0, 0.8002], ["Cu", "4e", 0.5, 0.1687, 0.294], ["Al", "2b", 0.5, 0, 0.038], ["Al", "4e", 0.5, 0.1207, 0.6737]], "relaxed_in": "r²SCAN", "starting_structure": "a calculated one from the Open Quantum Materials Database"}, "values": {"magnetic_order": "antiferromagnetic", "kind_of_order_is_decided_in_this_method": true, "net_moment_μB_per_formula_unit": 0.0, "site_moments_μB": {"Hf": [0.13, -0.13, 0.08, -0.08], "Zr": [0.15, -0.15], "Fe": [1.64, -1.64]}, "with_spin_orbit": {"sizes_of_spin_moments_μB": {"Fe": 1.62}}, "without_it_on_the_same_k_points": {"sizes_of_spin_moments_μB": {"Fe": 1.63}}, "list_of_orders": [{"order": "the ground state's order (spins opposed in all of the Fe–Fe pairs at 4.08 Å, all at 6.37 Å and half at 6.42 Å)", "energy_meV_per_magnetic_atom": -33}, {"order": "spins opposed in all of the Fe–Fe pairs at 4.08 Å, half at 6.37 Å and 3/4 at 6.42 Å", "energy_meV_per_magnetic_atom": -32}, {"order": "spins opposed in all of the Fe–Fe pairs at 4.08 Å, none at 6.37 Å and all at 6.42 Å", "energy_meV_per_magnetic_atom": -30}, {"order": "spins opposed in none of the Fe–Fe pairs at 4.08 Å, none at 6.37 Å and all at 6.42 Å", "energy_meV_per_magnetic_atom": -19.9}, {"order": "parallel spins (1.3 μB on Fe)", "energy_meV_per_magnetic_atom": 0}]}, "ground_state": {"method": "r²SCAN", "program": "dft", "energy_above_hull_meV_per_atom": 60}, "notes_on_the_results": {"notes": ["By their coarse meshes of k-points, the list's energies can be several meV off.", "Spins are opposed in all of the Fe–Fe pairs at 4.07 Å. The spins form alternating (111) layers, 3.3 Å apart.", "This is the lowest state found from 12 collinear starts. The list's distances and energies, per Fe, are from rougher runs with fewer k-points, on the structure relaxed from parallel spins. With the two compared states relaxed and with the full k-points, this state lies 37 meV per Fe below parallel spins. The list leaves out further states, from −17.3 up.", "By our own fit to the orders' energies, the couplings compete. So a non-collinear order, which this search leaves out, is likely to be lower."]}}